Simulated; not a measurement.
{"formula": "CsCeCdSe3", "space_group": "Cmcm", "property": "a calculation that gave no result", "of": "relaxed structure and ground state", "method": {"name": "LAK", "program": "VASP 6.6.1", "in_general": "The crystal is relaxed with density functional theory in VASP, a plane-wave PAW code, using LAK, a meta-GGA functional, with spin. DFT starts from a learned potential's guess (PET-MAD or PET-OMat) where that lies near the starting structure, and from the starting structure too where the guess goes far. A few collinear magnetic orders are tried wherever a moment survives, and the relaxation keeps the starting symmetry unless such an order lowers it. All this is at 0 K, for perfectly ordered crystals, without zero-point energy, spin–orbit coupling, a Hubbard U or long-range dispersion forces. VASP gives the energies, forces and stresses, and our own optimiser moves the atoms and the cell, with the stress corrected for the finite cutoff."}, "notes": ["Its times may leave out other runs that it had begun."], "structure": {"relaxed_in": null, "starting_structure": "a measured one from the Crystallography Open Database", "before_relaxation": {"space_group": "Cmcm", "cell": {"a": 4.388, "b": 15.758, "c": 11.424}, "sites": [["Cs", "4c", 0, 0.2578, 0.25], ["Ce", "4a", 0, 0, 0], ["Cd", "4c", 0, 0.5401, 0.25], ["Se", "4c", 0, 0.9396, 0.25], ["Se", "8f", 0, 0.3764, 0.5535]]}}, "notes_on_the_results": {"notes": ["The electrons settled in another state when the bands were calculated."]}, "run_times": {"this_calculation": ["VASP, LAK single point, 11 runs (light settings): from 3.8 min (12 atoms, 24 k-points) to 3.1 h (24 atoms, 12 k-points, spin-polarised) on 4 vCPUs, summing to 6.9 h.", "VASP, LAK single point, 5 runs (spin-polarised): from 13 min to 82 min (both of those: 24 atoms, 12 k-points, light settings) on 16 vCPUs, summing to 3.2 h.", "The learned potential PET-OMat, finite-difference Hessian to precondition DFT's relaxation, 6 runs: from 11 s (24 atoms) to 15 s (12 atoms) on 4 vCPUs, summing to 73 s.", "VASP, LAK relaxation, 4 runs (12 atoms, spin-polarised): from 53 min (24 k-points, 6 steps) to 71 min (80 k-points, 3 steps) on 16 vCPUs, summing to 4.0 h.", "VASP, LAK relaxation, 2 runs (24 atoms, spin-polarised): 1.9 h (24 k-points, 7 steps) and 8.2 h (40 k-points, 11 steps) on 32 vCPUs (AMD EPYC).", "VASP, LAK single point with band energies, 2 runs (24 atoms, 24 k-points, bands at 99 k-points, spin-polarised): 3.1 to 4.5 h each on 16 vCPUs (Intel Xeon).", "VASP, LAK single point with band energies, unfinished (24 atoms, 24 k-points, spin-polarised): 6.0 h on 16 vCPUs (AMD EPYC).", "Together these used 688 vCPU-hours."]}}